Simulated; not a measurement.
{"case": "As in place of Si at the interface of IrSi(001) on Si(111)", "method": "The results below are calculated by density functional theory, and not measured. Each follows the name of its functional. The learned potential PET-MAD relaxed 297 starting structures. From its lowest and displacements of the best, r²SCAN in our DFT code (PAW, 500 eV, Gaussian smearing of 0.1 eV) relaxed 31 to 0.02 eV/Å on a shifted 3×2 k-mesh, and gave the listed sites' values on 6×4. The slab has a dipole correction. Its two ends are held, at the distance that PET-MAD's relaxation or else the clean cell gave, unless r²SCAN's stress across it was over 0.3 GPa and so reset that. HSE06, also in our DFT code, ran on the whole cell at r²SCAN's structures. Its value is its difference from r²SCAN on 3×2, added to r²SCAN's. Taking that on 2×1 instead moves the energies and shifts that are given by up to 0.07 eV. For 2 of HSE06's sites our DFT code warned that a state with a gap or unpaired electrons might lie lower, which wasn't pursued. Band edges are the bulk crystal's in the same functional, placed in the cell by the potential at its atoms. For the lower density, only each region's lowest site, and any undistorted rival of a distorted one, were relaxed again by r²SCAN in a wider cell, with spin where they had it and values on 3×3. The meshes leave a change of under about 0.03 eV between the densities unresolved. A site has spin only where a moment is given. Nothing has spin–orbit coupling.", "check_against_measurements": "This method failed its check against measurements: r²SCAN missed 14 segregation and partition energies at silicides and germanides by 0.46 eV (root mean square), against 0.28 eV for guessing zero, though nearly all of those rest on one study each and about half weren't at equilibrium. Its shifts at the lowest site missed 22 measured changes in the effective barrier, mostly at unknown densities of dopant, by 0.26 eV, against 0.29 eV for guessing no change, and had the right sign for only 11 of the 15 that were 0.1 eV or more. No measurement tested the segregation energy from the semiconductor's interior, which site is lowest, the barriers themselves, or any value in HSE06 or at the lower density.", "numerical_checks": "In 24 cases at contacts, r²SCAN single points in VASP came within 0.08 eV of our DFT code's for one segregation energy each and any shift, and a finer k-mesh moved those by up to 0.04 eV. A longer search found no lower site for that energy but for a form of Se in Si that only a dense sheet can take. A slab thinner by a fifth moved four dopants' energies at one contact by up to 0.07 eV from the semiconductor's interior and 0.13 eV from the metal's.", "limits": "This is one ordered interface at 0 K, with one dopant atom in each cell. It has no steps, dislocations, vacancies, clusters or second phases, which can dominate a real sample, and nothing tests whether so much of the dopant would dissolve.", "interface": "Calculated figures here are r²SCAN's, unless another method is named. IrSi (MnP type, space group Pnma, with a = 5.54, b = 3.25 and c = 6.27 Å before straining) is laid with its (001) face on Si(111), and its [1 0 0] direction along the semiconductor's [1 −1 0]. The semiconductor has r²SCAN's own lattice, and the contact is strained to fit it, by +4.2% along that direction and +2.5% across it. That leaves it under a mean tension of 7.5 GPa, which a relaxed film lacks. That stress lowers a dopant's energy inside the contact by about 0.24 eV for each 5 Å³ that it adds, and does the opposite for one that shrinks the crystal. This orientation was picked because it fits a small cell, and needn't be the one in which a real film grows. Inside the contact, atoms have relaxed 0.06 Å (root mean square) off the strained crystal's sites. The Si ends in a plane of 6 Si. The next plane has 6 Si, and the one over it 4 Ir. At the interface, 2 Si lie off the contact's own sites, and are counted with it. The bonds from the semiconductor to the contact, up to 1.2 times the sum of the covalent radii, are 6 Si–Si of 2.30 to 2.48 Å. The slab has 29 Å of the semiconductor under 15 Å of the contact. The contact's far face is held on the strained crystal's sites, and is bare. Hydrogen closes every bond of the semiconductor's far face. The learned potential PET-MAD searched over where each crystal ends and how the two lie, with single atoms of Ir and Si added or removed, and r²SCAN relaxed 8 of its lowest structures. The lowest of those was taken. Short anneals with that potential then found no lower arrangement of the same atoms. The search may have missed a lower structure, and kept only abrupt ones, so any mixing or further reaction of the two crystals is left out. The structure wasn't compared with a measured one.", "definitions": "The segregation energy is that of the cell with As on the lowest site found at the interface, less that with it on the lowest found in one side's interior, both in place of Si. It is negative where the dopant prefers the interface, which reaches from about 4.6 Å under the boundary to 3.8 Å over it. The boundary is the height at which Si, below, meets IrSi. The energies in sites count from that lowest site at the interface. Every cell is neutral and has one dopant, so in an interior too the dopants form a sheet. Its carriers can pass to the other side, 1 to 2 nm away, so that reference isn't a bulk crystal's at a set Fermi level. The shift is the doped cell's barrier for electrons less the clean cell's, from the electrostatic potential at the deep atoms of each side, so that it includes any band bending in the first 1 to 2 nm. The barrier for holes changes by as much the other way. A barrier lies between the Fermi level and a band edge of bulk Si, and is negative where the Fermi level is in that band. As was also tried in place of Ir or as an interstitial, with DFT only where the potential put that near the lowest. Sites that replace different atoms are compared at the chemical potentials that the crystals Si and IrSi set.", "warnings": ["In r²SCAN the fit leaves IrSi under a mean tension of 7.5 GPa, which can move a misfitting dopant's energy there by tenths of an eV from a relaxed film's.", "Some of these results are doubtful; see the notes after them."], "dopant_density_in_1e14_per_cm2": 1.3, "segregation_energy_eV": {"from the interior of Si": {"r2SCAN": -0.66, "HSE06": -0.84}, "from the interior of IrSi": {"r2SCAN": -0.95, "HSE06": -0.89}}, "electron_barrier_shift_eV": {"r2SCAN": -0.49, "HSE06": -0.59}, "lowest_site_at_the_interface": {"relaxed_in": "r2SCAN", "place": "the first atomic layer of Si", "sort": "in place of Si", "height_over_the_boundary_A": -1.1, "neighbours": "4 Si at 2.40 to 2.46 Å", "replaces_atom": 111}, "partition_energy_eV": {"inside IrSi less inside Si": {"r2SCAN": 0.29, "HSE06": 0.05}}, "barriers_eV": {"r2SCAN": {"clean": {"for electrons": 0.61, "for holes": 0.17}, "doped": {"for electrons": 0.12, "for holes": 0.66}}, "HSE06": {"clean": {"for electrons": 0.87, "for holes": 0.28}, "doped": {"for electrons": 0.28, "for holes": 0.87}}}, "at_a_lower_density_in_r2SCAN": {"dopant_density_in_1e14_per_cm2": 0.65, "segregation_energy_eV": {"from the interior of Si": -0.65, "from the interior of IrSi": -1.05}, "electron_barrier_shift_eV": -0.25, "neighbours_at_the_interface": "4 Si at 2.40 to 2.45 Å"}, "sites": [{"relaxed_in": "r2SCAN", "place": "the interior of Si", "sort": "in place of Si", "height_over_the_boundary_A": -14.5, "neighbours": "4 Si at 2.43 Å", "replaces_atom": 52, "counts_as_the_interface": false, "energy_eV": {"r2SCAN": 0.66, "HSE06": 0.84}, "raises_the_upper_ends_levels_against_the_lowers_by_eV": {"r2SCAN": 0.66}}, {"relaxed_in": "r2SCAN", "place": "the sixth atomic layer of Si", "sort": "in place of Si", "height_over_the_boundary_A": -8.2, "neighbours": "4 Si at 2.43 to 2.44 Å", "replaces_atom": 56, "counts_as_the_interface": false, "energy_eV": {"r2SCAN": 0.56}, "raises_the_upper_ends_levels_against_the_lowers_by_eV": {"r2SCAN": 0.61}}, {"relaxed_in": "r2SCAN", "place": "the third atomic layer of Si", "sort": "in place of Si", "height_over_the_boundary_A": -4.3, "neighbours": "4 Si at 2.42 to 2.45 Å", "replaces_atom": 129, "counts_as_the_interface": true, "energy_eV": {"r2SCAN": 0.39, "HSE06": 0.44}, "electron_barrier_shift_eV": {"r2SCAN": -0.61, "HSE06": -0.87}}, {"relaxed_in": "r2SCAN", "place": "the second atomic layer of Si", "sort": "in place of Si", "height_over_the_boundary_A": -2.0, "neighbours": "4 Si at 2.39 to 2.43 Å", "replaces_atom": 115, "counts_as_the_interface": true, "energy_eV": {"r2SCAN": 0.18}, "electron_barrier_shift_eV": {"r2SCAN": -0.54}}, {"relaxed_in": "r2SCAN", "place": "the first atomic layer of Si", "sort": "in place of Si", "height_over_the_boundary_A": -1.3, "neighbours": "4 Si at 2.35 to 2.43 Å", "replaces_atom": 126, "counts_as_the_interface": true, "energy_eV": {"r2SCAN": 0.12, "HSE06": 0.12}, "electron_barrier_shift_eV": {"r2SCAN": -0.5, "HSE06": -0.61}}, {"relaxed_in": "r2SCAN", "place": "the first atomic layer of Si", "sort": "in place of Si", "height_over_the_boundary_A": -1.1, "neighbours": "4 Si at 2.40 to 2.46 Å", "replaces_atom": 111, "counts_as_the_interface": true, "energy_eV": {"r2SCAN": 0.0, "HSE06": 0.0}, "electron_barrier_shift_eV": {"r2SCAN": -0.49, "HSE06": -0.59}}, {"relaxed_in": "r2SCAN", "place": "the first atomic layer of Si", "sort": "in place of Si", "height_over_the_boundary_A": -1.0, "neighbours": "4 Si at 2.41 to 2.62 Å", "replaces_atom": 106, "counts_as_the_interface": true, "energy_eV": {"r2SCAN": 0.17}, "electron_barrier_shift_eV": {"r2SCAN": -0.44}}, {"relaxed_in": "r2SCAN", "place": "the interior of IrSi", "sort": "in place of Si", "height_over_the_boundary_A": 9.3, "neighbours": "6 Ir at 2.47 to 2.75 Å", "replaces_atom": 194, "counts_as_the_interface": false, "energy_eV": {"r2SCAN": 0.95, "HSE06": 0.89}}, {"relaxed_in": "r2SCAN", "place": "the interior of IrSi", "sort": "in place of Si", "height_over_the_boundary_A": 10.3, "neighbours": "6 Ir at 2.46 to 2.75 Å", "replaces_atom": 181, "counts_as_the_interface": false, "energy_eV": {"r2SCAN": 1.0}}], "change_in_an_electrons_potential_energy": {"about": "In r²SCAN, with the dopant on that lowest site: the median over the other atoms in slices of 4 Å, against the deep atoms of Si.", "height_over_the_boundary_A": [-30, -27, -22, -17, -14, -10, -6, -2, 2, 6, 10, 14, 16], "eV": [0.0, 0.0, 0.0, 0.0, 0.0, 0.0, -0.01, 0.05, 0.36, 0.46, 0.49, 0.48, 0.48]}, "structures": {"about": "Cartesian positions in Å, both relaxed in r²SCAN. The doped one has the lowest site at the interface, and began from PET-MAD's relaxed structure. Atoms count from 1.", "cell": [[0.0, 6.6678, 0.0], [-11.5489, 0.0, 0.0], [0.0, 0.0, 61.0272]], "boundary_z": 38.2, "held_atoms": [1, 2, 8, 9, 15, 16, 22, 23, 29, 30, 36, 37, 43, 44, 45, 46, 47, 48, 172, 173, 174, 176, 184, 185, 186, 188, 196, 197, 198, 200, 208, 209, 210, 212], "clean": ["Si -1.924 3.335 7.995", "Si 0.001 4.446 8.755", "Si 0.000 4.447 11.109", "Si -9.624 5.558 11.896", "Si -9.624 5.558 14.252", "Si -7.699 0.001 15.038", "Si -7.700 0.001 17.395", "Si -3.849 0.001 7.995", "Si -1.924 1.112 8.755", "Si -1.925 1.113 11.109", "Si 0.000 2.224 11.896", "Si 0.000 2.224 14.252", "Si -9.624 3.335 15.038", "Si -9.624 3.335 17.395", "Si -9.623 3.335 7.995", "Si -7.699 4.446 8.755", "Si -7.699 4.447 11.109", "Si -5.774 5.558 11.896", "Si -5.774 5.558 14.252", "Si -3.850 0.001 15.038", "Si -3.850 0.001 17.395", "Si 0.001 0.001 7.995", "Si -9.623 1.112 8.755", "Si -9.624 1.113 11.109", "Si -7.699 2.224 11.896", "Si -7.699 2.224 14.252", "Si -5.775 3.335 15.038", "Si -5.775 3.335 17.395", "Si -5.774 3.335 7.995", "Si -3.849 4.446 8.755", "Si -3.849 4.447 11.109", "Si -1.925 5.558 11.896", "Si -1.925 5.558 14.252", "Si 0.000 0.001 15.038", "Si 0.000 0.001 17.395", "Si -7.699 0.001 7.995", "Si -5.774 1.112 8.755", "Si -5.774 1.113 11.109", "Si -3.849 2.224 11.896", "Si -3.850 2.224 14.252", "Si -1.925 3.335 15.038", "Si -1.925 3.335 17.395", "H -1.924 3.335 6.500", "H -3.849 0.001 6.500", "H -9.623 3.335 6.500", "H 0.001 0.001 6.500", "H -5.774 3.335 6.500", "H -7.699 0.001 6.500", "Si -5.775 1.112 18.181", "Si -5.775 1.112 20.538", "Si -3.850 2.224 21.323", "Si -3.851 2.224 23.681", "Si -1.925 3.335 24.466", "Si -1.925 3.335 26.823", "Si -11.549 4.443 27.615", "Si -11.549 4.441 29.976", "Si -9.627 5.569 30.750", "Si -7.700 4.446 18.181", "Si -7.700 4.446 20.538", "Si -5.775 5.557 21.324", "Si -5.776 5.556 23.681", "Si -3.851 0.001 24.464", "Si -3.851 0.002 26.820", "Si -1.928 1.113 27.609", "Si -1.930 1.113 29.966", "Si -0.004 2.212 30.761", "Si -1.925 1.112 18.181", "Si -1.926 1.112 20.538", "Si -0.001 2.223 21.324", "Si -0.001 2.223 23.681", "Si -9.626 3.335 24.465", "Si -9.626 3.336 26.821", "Si -7.703 4.447 27.609", "Si -7.705 4.448 29.965", "Si -5.777 5.543 30.760", "Si -3.850 4.446 18.180", "Si -3.850 4.446 20.537", "Si -1.925 5.557 21.323", "Si -1.926 5.557 23.680", "Si -0.002 6.667 24.469", "Si -0.002 6.667 26.827", "Si -9.626 1.114 27.605", "Si -9.627 1.117 29.960", "Si -7.698 2.224 30.744", "Si -9.625 1.112 18.180", "Si -9.625 1.112 20.537", "Si -7.700 2.223 21.323", "Si -7.701 2.224 23.680", "Si -5.776 3.333 24.468", "Si -5.777 3.332 26.827", "Si -3.852 4.447 27.603", "Si -3.852 4.448 29.958", "Si -1.927 5.557 30.745", "Si 0.000 4.446 18.181", "Si -0.001 4.446 20.538", "Si -9.625 5.558 21.323", "Si -9.625 5.558 23.681", "Si -7.700 0.001 24.466", "Si -7.700 0.002 26.824", "Si -5.775 1.108 27.615", "Si -5.774 1.105 29.975", "Si -3.853 2.233 30.750", "Si -9.629 5.579 33.107", "Si -7.685 0.007 33.892", "Si -7.662 6.654 36.250", "Si -5.736 1.033 37.173", "Si -5.412 0.447 39.555", "Si -0.007 2.202 33.123", "Si -9.629 3.351 33.838", "Si -9.608 3.365 36.173", "Si -7.720 4.453 37.061", "Si -7.918 4.777 39.385", "Si -5.779 5.531 33.122", "Si -3.859 0.016 33.844", "Si -3.844 0.030 36.182", "Si -1.957 1.116 37.068", "Si -2.164 1.447 39.392", "Si -7.698 2.222 33.098", "Si -5.789 3.303 33.950", "Si -5.797 3.283 36.339", "Si -3.853 4.473 36.898", "Si -4.037 4.718 39.190", "Si -1.929 5.555 33.099", "Si -0.020 6.640 33.941", "Si -0.030 6.625 36.326", "Si -9.622 1.132 36.865", "Si -9.767 1.362 39.150", "Si -3.856 2.242 33.107", "Si -1.917 3.341 33.898", "Si -1.899 3.321 36.259", "Si -11.508 4.373 37.139", "Si -11.206 3.798 39.502", "Ir -4.383 2.498 40.199", "Ir -1.655 0.769 43.072", "Ir -0.276 4.916 43.628", "Ir -3.317 6.498 40.685", "Si -4.026 1.502 42.420", "Si -0.818 5.834 41.278", "Si -2.625 5.762 44.570", "Si -2.230 1.685 45.384", "Ir -1.936 3.892 40.165", "Ir -10.415 2.385 43.218", "Ir -9.064 6.464 43.769", "Ir -0.138 1.642 40.605", "Si -1.167 3.133 42.313", "Si -9.514 0.835 41.706", "Si -11.348 0.666 44.611", "Si -10.945 3.343 45.379", "Ir -7.697 0.562 40.205", "Ir -4.613 5.745 43.263", "Ir -3.050 3.303 43.771", "Ir -5.942 4.979 40.670", "Si -7.007 6.430 42.429", "Si -3.733 4.217 41.720", "Si -5.603 4.017 44.558", "Si -5.153 6.675 45.429", "Ir -10.133 5.809 40.136", "Ir -7.547 3.992 43.086", "Ir -6.042 1.550 43.646", "Ir -9.079 3.134 40.632", "Si -9.853 4.748 42.307", "Si -6.581 2.449 41.340", "Si -8.441 2.323 44.581", "Si -8.056 4.924 45.387", "Ir -4.674 2.448 46.192", "Ir -1.724 0.760 49.293", "Ir -0.276 4.917 49.861", "Ir -3.158 -0.002 46.776", "Si -4.121 1.554 48.418", "Si -0.817 5.858 47.663", "Si -2.650 5.677 50.635", "Ir -4.642 2.445 52.315", "Ir -3.198 6.612 52.874", "Si -4.115 1.532 54.527", "Si -2.265 1.662 51.477", "Si -0.824 5.834 53.711", "Ir -1.668 4.176 46.210", "Ir -10.411 2.384 49.284", "Ir -8.948 6.551 49.834", "Ir -0.297 1.612 46.795", "Si -1.217 3.221 48.422", "Si -9.484 0.787 47.607", "Si -11.316 0.664 50.653", "Ir -1.754 4.112 52.315", "Ir -0.311 1.611 52.874", "Si -1.227 3.199 54.527", "Si -10.915 3.310 51.473", "Si -9.485 0.833 53.711", "Ir -7.531 0.753 46.193", "Ir -4.597 5.741 49.256", "Ir -3.159 3.249 49.819", "Ir -6.123 4.929 46.769", "Si -7.000 6.509 48.422", "Si -3.684 4.165 47.565", "Si -5.534 4.003 50.614", "Ir -7.529 0.778 52.315", "Ir -6.085 4.945 52.874", "Si -7.002 6.533 54.527", "Si -5.141 6.642 51.458", "Si -3.711 4.167 53.711", "Ir -10.461 5.722 46.224", "Ir -7.515 4.043 49.276", "Ir -6.069 1.550 49.823", "Ir -9.005 3.225 46.788", "Si -9.887 4.837 48.430", "Si -6.607 2.473 47.599", "Si -8.439 2.322 50.634", "Ir -10.416 5.779 52.315", "Ir -8.973 3.278 52.874", "Si -9.889 4.866 54.527", "Si -8.025 4.971 51.467", "Si -6.598 2.500 53.711"], "doped": ["Si -1.924 3.335 7.969", "Si 0.001 4.446 8.729", "Si 0.000 4.448 11.083", "Si -9.624 5.559 11.870", "Si -9.625 5.560 14.226", "Si -7.700 0.003 15.012", "Si -7.700 0.005 17.369", "Si -3.849 0.001 7.969", "Si -1.924 1.112 8.729", "Si -1.925 1.114 11.083", "Si 0.000 2.225 11.870", "Si -0.001 2.226 14.226", "Si -9.625 3.337 15.012", "Si -9.625 3.339 17.369", "Si -9.623 3.335 7.969", "Si -7.699 4.446 8.729", "Si -7.699 4.448 11.083", "Si -5.775 5.559 11.870", "Si -5.775 5.560 14.226", "Si -3.850 0.003 15.012", "Si -3.851 0.005 17.369", "Si 0.001 0.001 7.969", "Si -9.623 1.112 8.729", "Si -9.624 1.114 11.083", "Si -7.699 2.225 11.870", "Si -7.700 2.226 14.226", "Si -5.775 3.337 15.012", "Si -5.776 3.338 17.369", "Si -5.774 3.335 7.969", "Si -3.849 4.446 8.729", "Si -3.850 4.448 11.083", "Si -1.925 5.559 11.870", "Si -1.925 5.560 14.226", "Si -0.001 0.003 15.012", "Si -0.001 0.004 17.369", "Si -7.698 0.001 7.969", "Si -5.774 1.112 8.729", "Si -5.775 1.114 11.083", "Si -3.850 2.225 11.870", "Si -3.850 2.226 14.226", "Si -1.926 3.337 15.012", "Si -1.926 3.339 17.369", "H -1.924 3.335 6.474", "H -3.849 0.001 6.474", "H -9.623 3.335 6.474", "H 0.001 0.001 6.474", "H -5.774 3.335 6.474", "H -7.699 0.001 6.474", "Si -5.776 1.115 18.155", "Si -5.776 1.117 20.512", "Si -3.851 2.229 21.297", "Si -3.852 2.231 23.654", "Si -1.926 3.341 24.440", "Si -1.927 3.343 26.797", "Si -11.551 4.450 27.589", "Si -11.551 4.449 29.949", "Si -9.629 5.578 30.721", "Si -7.701 4.450 18.155", "Si -7.701 4.451 20.512", "Si -5.776 5.562 21.298", "Si -5.777 5.563 23.656", "Si -3.852 0.008 24.439", "Si -3.852 0.010 26.795", "Si -1.929 1.122 27.585", "Si -1.930 1.123 29.943", "Si -0.004 2.222 30.740", "Si -1.926 1.116 18.154", "Si -1.927 1.117 20.512", "Si -0.002 2.228 21.298", "Si -0.002 2.229 23.655", "Si -9.627 3.342 24.438", "Si -9.628 3.344 26.794", "Si -7.704 4.453 27.583", "Si -7.706 4.454 29.940", "Si -5.779 5.551 30.731", "Si -3.851 4.450 18.154", "Si -3.851 4.451 20.511", "Si -1.927 5.562 21.297", "Si -1.927 5.564 23.654", "Si -0.003 6.674 24.443", "Si -0.004 6.674 26.802", "Si -9.628 1.122 27.578", "Si -9.629 1.125 29.932", "Si -7.699 2.228 30.718", "Si -9.625 1.116 18.154", "Si -9.626 1.117 20.511", "Si -7.701 2.228 21.297", "Si -7.702 2.229 23.654", "Si -5.778 3.339 24.442", "Si -5.779 3.340 26.800", "Si -3.853 4.455 27.576", "Si -3.852 4.458 29.930", "Si -1.928 5.566 30.719", "Si -0.001 4.449 18.155", "Si -0.002 4.451 20.512", "Si -9.626 5.563 21.298", "Si -9.627 5.565 23.655", "Si -7.701 0.007 24.441", "Si -7.702 0.008 26.798", "Si -5.776 1.116 27.588", "Si -5.773 1.113 29.948", "Si -3.855 2.244 30.725", "Si -9.639 5.593 33.076", "Si -7.689 0.003 33.862", "Si -7.663 6.706 36.220", "Si -5.732 1.031 37.197", "Si -5.409 0.468 39.579", "Si -0.012 2.212 33.105", "Si -9.624 3.366 33.803", "Si -9.661 3.357 36.134", "As -7.724 4.457 37.064", "Si -7.929 4.803 39.487", "Si -5.775 5.543 33.092", "Si -3.858 0.028 33.822", "Si -3.848 0.053 36.154", "Si -1.965 1.135 37.061", "Si -2.172 1.460 39.385", "Si -7.698 2.225 33.073", "Si -5.792 3.314 33.912", "Si -5.755 3.264 36.296", "Si -3.849 4.505 36.902", "Si -4.025 4.738 39.192", "Si -1.931 5.566 33.071", "Si -0.026 6.650 33.923", "Si -0.045 6.637 36.304", "Si -9.639 1.136 36.876", "Si -9.784 1.373 39.157", "Si -3.850 2.251 33.081", "Si -1.918 3.356 33.881", "Si -1.900 3.336 36.239", "Si -11.517 4.394 37.161", "Si -11.213 3.798 39.516", "Ir -4.377 2.516 40.185", "Ir -1.652 0.757 43.070", "Ir -0.285 4.900 43.628", "Ir -3.305 6.510 40.675", "Si -4.016 1.499 42.421", "Si -0.813 5.824 41.293", "Si -2.628 5.761 44.574", "Si -2.236 1.685 45.385", "Ir -1.935 3.889 40.160", "Ir -10.406 2.385 43.217", "Ir -9.048 6.464 43.753", "Ir -0.154 1.634 40.596", "Si -1.164 3.119 42.323", "Si -9.521 0.836 41.707", "Si -11.347 0.676 44.614", "Si -10.943 3.344 45.394", "Ir -7.703 0.577 40.195", "Ir -4.612 5.750 43.255", "Ir -3.052 3.294 43.761", "Ir -5.929 5.002 40.654", "Si -6.997 6.440 42.443", "Si -3.725 4.226 41.723", "Si -5.601 4.026 44.560", "Si -5.153 6.677 45.428", "Ir -10.135 5.819 40.124", "Ir -7.536 3.994 43.074", "Ir -6.026 1.557 43.639", "Ir -9.098 3.139 40.619", "Si -9.857 4.747 42.326", "Si -6.573 2.455 41.348", "Si -8.437 2.342 44.584", "Si -8.053 4.944 45.383", "Ir -4.673 2.455 46.192", "Ir -1.721 0.751 49.293", "Ir -0.271 4.913 49.858", "Ir -3.164 -0.003 46.775", "Si -4.120 1.547 48.418", "Si -0.813 5.846 47.654", "Si -2.649 5.673 50.633", "Ir -4.642 2.445 52.315", "Ir -3.198 6.612 52.874", "Si -4.115 1.532 54.527", "Si -2.263 1.657 51.476", "Si -0.824 5.834 53.711", "Ir -1.697 4.169 46.216", "Ir -10.404 2.388 49.281", "Ir -8.936 6.561 49.834", "Ir -0.310 1.617 46.794", "Si -1.222 3.221 48.427", "Si -9.479 0.800 47.606", "Si -11.313 0.666 50.649", "Ir -1.754 4.112 52.315", "Ir -0.311 1.612 52.874", "Si -1.227 3.199 54.527", "Si -10.915 3.311 51.473", "Si -9.485 0.833 53.711", "Ir -7.529 0.767 46.188", "Ir -4.600 5.737 49.258", "Ir -3.169 3.240 49.823", "Ir -6.125 4.934 46.769", "Si -6.996 6.515 48.419", "Si -3.691 4.162 47.575", "Si -5.537 4.004 50.620", "Ir -7.529 0.778 52.315", "Ir -6.085 4.945 52.874", "Si -7.002 6.533 54.527", "Si -5.141 6.643 51.461", "Si -3.711 4.167 53.711", "Ir -10.449 5.747 46.224", "Ir -7.512 4.046 49.280", "Ir -6.066 1.551 49.825", "Ir -8.990 3.252 46.785", "Si -9.884 4.851 48.432", "Si -6.603 2.478 47.603", "Si -8.437 2.327 50.637", "Ir -10.416 5.779 52.315", "Ir -8.972 3.278 52.874", "Si -9.889 4.866 54.527", "Si -8.025 4.974 51.469", "Si -6.598 2.500 53.711"]}, "notes_on_the_results": {"warnings": ["On some of the other sites r²SCAN's Fermi level reaches a band edge, which limits their shifts."]}, "run_times": ["r²SCAN relaxation in our DFT code, 32 runs (212 to 213 atoms): 269 to 489 s each on 16 vCPUs (AMD EPYC).", "search of the dopant's sites with the learned potential PET-MAD (212 atoms): 1,415 s on 16 vCPUs (Intel Xeon).", "r²SCAN single point in our DFT code, 27 runs (2 to 212 atoms): 3 to 831 s each on 16 vCPUs (AMD EPYC).", "HSE06 single point in our DFT code, 6 runs (212 atoms): 318 to 394 s each on 32 vCPUs (AMD EPYC).", "HSE06 single point in our DFT code, 6 runs (212 atoms): 159 to 272 s each on 16 vCPUs (AMD EPYC, Intel Xeon).", "r²SCAN relaxation in our DFT code, 4 runs (424 atoms): 474 to 702 s each on 32 vCPUs (AMD EPYC).", "r²SCAN single point in our DFT code, 4 runs (424 atoms): 275 to 697 s each on 32 vCPUs (AMD EPYC, Intel Xeon).", "r²SCAN band edges of a bulk crystal in our DFT code, 2 runs (2 atoms): 5 s each on 16 vCPUs (AMD EPYC).", "HSE06 band edges of a bulk crystal in our DFT code (2 atoms): 7 s on 16 vCPUs (AMD EPYC)."]}